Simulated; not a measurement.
{"formula": "Gd10S19", "space_group": "P4_2/n", "property": "relaxed structure and formation energy", "method": {"name": "r²SCAN", "program": "dft", "known_error": "On compounds other than oxides and halides in our tests, it missed measured formation enthalpies by 0.06 eV per atom and volumes by 1.6% on average. Its competing phases and elements may have used any of our builds. Put on one zero, their energies agreed within 0.13 meV per atom in nine of ten, but about one magnetic run in fifty ended in another state."}, "notes": ["A learned potential took the relaxation's first steps, and DFT finished it. No distortion of lower symmetry was looked for, except any that an order of spins or orbitals brings, so the crystal may be unstable against one.", "The hull is built from a list of measured and predicted phases of these elements, in the same method. Most of those were relaxed by a learned potential and then loosely by DFT, which in a few left the potential's cell as it was.", "A label such as Gd1 counts that element's sites, in the structure's order.", "Our list of phases has no other structure of this formula, so none was compared.", "r²SCAN can choose the wrong magnetic order, or give one to a crystal that really has none."], "caution": "Some of these results are doubtful; see the notes after them.", "structure": {"origin_choice": 2, "cell": {"a": 8.756, "c": 15.886}, "sites": [["Gd", "4e", 0.75, 0.25, 0.1148], ["Gd", "8g", 0.0411, 0.1517, 0.3781], ["Gd", "8g", 0.0548, 0.1456, 0.8969], ["S", "2a", 0.25, 0.25, 0.25], ["S", "4e", 0.75, 0.25, 0.4349], ["S", "8g", 0.0293, 0.6953, 0.2505], ["S", "8g", 0.0484, 0.1516, 0.0729], ["S", "8g", 0.0538, 0.1487, 0.5619], ["S", "8g", 0.0744, 0.6138, 0.7499]], "relaxed_in": "r²SCAN", "before_relaxation": {"source": "a calculated one from the Materials Project", "space_group": "P4_2/n", "origin_choice": 2, "cell": {"a": 8.754, "c": 15.887}, "sites": [["Gd", "4e", 0.75, 0.25, 0.1147], ["Gd", "8g", 0.0413, 0.1517, 0.3782], ["Gd", "8g", 0.0547, 0.1458, 0.8969], ["S", "2a", 0.25, 0.25, 0.25], ["S", "4e", 0.75, 0.25, 0.4349], ["S", "8g", 0.0296, 0.6956, 0.2506], ["S", "8g", 0.0484, 0.1515, 0.0728], ["S", "8g", 0.0537, 0.1488, 0.5621], ["S", "8g", 0.0752, 0.6137, 0.75]]}}, "values": {"formation_energy_eV_per_atom": -2.051, "energy_above_hull_meV_per_atom": 0, "cohesive_energy_eV_per_atom": 5.37, "band_gap_eV": 0.83, "gap_is_direct": true, "least_direct_gap_eV": 0.83, "density_g_per_cm3": 5.95, "volume_Å3_per_atom": 21.0, "magnetic_order": "antiferromagnetic", "kind_of_order_is_decided_in_this_method": false, "net_moment_μB_per_formula_unit": 0.0, "dimensions_of_bonding": 3, "is_polar": false, "nearest_neighbours_Å": {"S–S": 2.15, "Gd–S": 2.8}, "neighbours": {"Gd1": "9 S at 2.83 to 2.93 Å", "Gd2": "9 S at 2.84 to 3.10 Å", "Gd3": "8 S at 2.80 to 3.04 Å", "S1": "4 Gd at 2.87 Å", "S2 and S4": "5 Gd at 2.80 to 2.94 Å", "S3 and S6": "1 S at 2.15 Å and 4 Gd at 2.82 to 3.10 Å", "S5": "5 Gd at 2.80 to 2.93 Å"}, "shortest_distances_of_other_pairs_Å": {"Gd–Gd": 3.87}, "lowest_mixture_of_other_formulas": [{"formula": "GdS2", "space_group": "P2_1/c", "share_of_atoms": 0.828, "formation_energy_eV_per_atom": -1.978, "structure_is_from": "the Materials Project"}, {"formula": "Gd2S3", "space_group": "Pnma", "share_of_atoms": 0.172, "formation_energy_eV_per_atom": -2.356, "structure_is_from": "the Materials Project"}], "energy_above_that_mixture_meV_per_atom": -8}, "notes_on_the_results": {"notes": ["Through their 9 S, Gd1 and Gd2 each share faces with 4 Gd, edges with 8 Gd, and corners with 4 Gd. Through its 8 S, Gd3 shares faces with 3 Gd, edges with 7 Gd, and corners with 6 Gd.", "The formation energy is relative to ferromagnetic hcp Gd and orthorhombic S₈.", "The relaxed crystal is itself among the listed phases, one from the Materials Project, and the Materials Project or the COD lists a sample in its space group.", "The magnetic order is undecided, since the lowest states are too close to rank with confidence.", "The gap depends on the order: in r²SCAN and on the same k-points, another state, with a net moment of 14.0 μB per formula unit, has a gap that is 0.07 eV narrower.", "The band gap is direct, at Γ.", "At its size, the gap in r²SCAN is typically 20 to 40% too narrow, by our tests, and can be under half the real one."]}, "run_times": {"relaxation_and_ground_state": ["The learned potential PET-OMat, first guess at the structure, which DFT may not use (58 atoms): 9 s on 4 vCPUs (Intel Xeon).", "r²SCAN single point, 4 runs (58 atoms, spin-polarised): from 1.8 min (8 k-points) to 8.9 min (36 k-points) on 4 vCPUs, summing to 24 min.", "r²SCAN single point, 3 runs (spin-polarised): from 31 s (58 atoms, 16 k-points, light settings) to 3.7 min (58 atoms, 64 k-points) on 16 vCPUs, summing to 7.0 min.", "r²SCAN single point (58 atoms, 36 k-points, spin-polarised): 4 s on one H100 GPU.", "r²SCAN relaxation (58 atoms, 18 k-points, spin-polarised, 7 steps): 71 s on 16 vCPUs (AMD EPYC).", "r²SCAN single point, 84 runs (58 atoms, spin-polarised): from 19 s to 2.2 min (both of those: 18 k-points, light settings) on 16 vCPUs, summing to 69 min.", "r²SCAN single point with band energies (58 atoms, 36 k-points, bands at 34 k-points, spin-polarised): 4.5 min on 16 vCPUs (AMD EPYC).", "r²SCAN single point with band energies (58 atoms, 36 k-points, bands at 3 k-points, spin-polarised): 23 min on 4 vCPUs (AMD EPYC 7R43).", "Together these used 25 vCPU-hours and 4 s of an H100."]}}